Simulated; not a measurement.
{"formula": "La2Sc4Sn3O2", "space_group": "I4/mmm", "property": "relaxed structure and formation energy", "method": {"name": "r²SCAN", "program": "dft", "known_error": "On alloys and other crystals with few anions or none in our tests, it missed measured formation enthalpies by 0.05 eV per atom and volumes by 1.5% on average. Its competing phases and elements may have used any of our builds. Put on one zero, their energies agreed within 0.13 meV per atom in nine of ten, but about one magnetic run in fifty ended in another state."}, "notes": ["A learned potential took the relaxation's first steps, and DFT finished it. No distortion of lower symmetry was looked for, except any that an order of spins or orbitals brings, so the crystal may be unstable against one.", "The values with spin–orbit coupling rest on a further run, with no atom moved and the spins started along c. All the others leave it out.", "The hull is built from a list of measured and predicted phases of these elements, in the same method. Most of those were relaxed by a learned potential and then loosely by DFT, which in a few left the potential's cell as it was.", "In our tests the cohesive energies of 22 transition metals missed by 0.4 eV per atom on average, and a compound carries its elements' errors in proportion.", "The states at the Fermi level are averaged over about 0.1 eV.", "A label such as Sn1 counts that element's sites, in the structure's order.", "Our list of phases has no other structure of this formula, so none was compared.", "r²SCAN can give a metal moments that are too large, or that the real one lacks, and can choose the wrong order."], "caution": "Some of these results are doubtful; see the notes after them.", "structure": {"cell": {"a": 4.447, "c": 25.079}, "sites": [["La", "4e", 0, 0, 0.3051], ["Sc", "8g", 0, 0.5, 0.0791], ["Sn", "2a", 0, 0, 0], ["Sn", "4e", 0, 0, 0.1646], ["O", "4e", 0, 0, 0.4134]], "relaxed_in": "r²SCAN", "before_relaxation": {"source": "a calculated one from the Alexandria database", "space_group": "I4/mmm", "cell": {"a": 4.469, "c": 25.081}, "sites": [["La", "4e", 0, 0, 0.3064], ["Sc", "8g", 0, 0.5, 0.0793], ["Sn", "2a", 0, 0, 0], ["Sn", "4e", 0, 0, 0.166], ["O", "4e", 0, 0, 0.4126]]}}, "values": {"formation_energy_eV_per_atom": -1.705, "energy_above_hull_meV_per_atom": 56, "cohesive_energy_eV_per_atom": 5.29, "band_gap_eV": 0.0, "states_at_fermi_level_per_eV_per_atom": 0.33, "unenhanced_sommerfeld_coefficient_mJ_per_K2_per_mol_of_atoms": 0.78, "density_g_per_cm3": 5.66, "volume_Å3_per_atom": 22.55, "magnetic_order": "ferromagnetic", "kind_of_order_is_decided_in_this_method": false, "net_moment_μB_per_formula_unit": 1.53, "formation_energy_with_spin_orbit_eV_per_atom": -1.707, "band_gap_with_spin_orbit_eV": 0.0, "states_at_fermi_level_with_spin_orbit_per_eV_per_atom": 0.33, "dimensions_of_bonding": 3, "is_polar": false, "nearest_neighbours_Å": {"Sc–O": 2.23, "La–O": 2.72, "Sc–Sn": 2.98}, "neighbours": {"La": "1 O at 2.72 Å, 5 Sn (4 at 3.24 and 1 at 3.52 Å) and 4 Sc at 3.66 Å", "Sc": "2 O at 2.23 Å (170° apart), 4 Sn (2 at 2.98 and 2 at 3.09 Å), 4 Sc at 3.14 Å and 2 La at 3.66 Å", "Sn1": "8 Sc at 2.98 Å [distorted cube]", "Sn2": "4 Sc at 3.09 Å and 5 La (4 at 3.24 and 1 at 3.52 Å)", "O": "4 Sc at 2.23 Å and 1 La at 2.72 Å [OSc₄La square pyramid]"}, "lowest_mixture_of_other_formulas": [{"formula": "La2Sc2Sn2O", "space_group": "I4/mmm", "share_of_atoms": 0.509, "formation_energy_eV_per_atom": -1.585, "structure_is_from": "Alexandria"}, {"formula": "Sc2O3", "space_group": "Ia-3", "share_of_atoms": 0.182, "formation_energy_eV_per_atom": -3.857, "structure_is_from": "the Materials Project"}, {"formula": "La2Sc3Sn4", "space_group": "P2_1/c", "share_of_atoms": 0.164, "formation_energy_eV_per_atom": -0.874, "structure_is_from": "Alexandria"}, {"formula": "Sc5Sn3", "space_group": "P6_3/mcm", "share_of_atoms": 0.145, "formation_energy_eV_per_atom": -0.753, "structure_is_from": "the Materials Project"}], "energy_above_that_mixture_meV_per_atom": 56}, "notes_on_the_results": {"notes": ["A rougher run with slight opposed spins ended close enough in energy to parallel spins that those may not be the lowest, so the kind of order isn't decided.", "The formation energy is relative to double hcp La, hcp Sc (ferromagnetic in r²SCAN, unlike the real metal; the moments lower that metal by about 40 meV per Sc atom), grey Sn and O₂ molecules."]}, "run_times": {"relaxation_and_ground_state": ["The learned potential PET-MAD, first guess at the structure, which DFT may not use (11 atoms): 8 s on 4 vCPUs (AMD EPYC).", "r²SCAN single point, 7 runs (11 atoms): from 12 s (243 k-points, light settings) to 29 s (243 k-points, spin-polarised, light settings) on 4 vCPUs (AMD EPYC), summing to 2.3 min.", "r²SCAN single point, 4 runs (spin-polarised): from 16 s to 32 s (both of those: 22 atoms, 100 k-points, light settings) on 16 vCPUs (AMD EPYC), summing to 96 s.", "r²SCAN relaxation, 2 runs (11 atoms, 144 k-points, 6 steps): 14 s and 18 s (spin-polarised) on 16 vCPUs (AMD EPYC).", "r²SCAN single point with band energies (11 atoms, 400 k-points, bands at 127 k-points, spin-polarised): 28 s on 16 vCPUs (AMD EPYC).", "r²SCAN single point with density of states (11 atoms, 147 k-points, 1,176-point k-mesh for the density of states, spin-polarised): 18 s on 16 vCPUs (AMD EPYC).", "r²SCAN+SOC single point with density of states (11 atoms, 147 k-points, 1,176-point k-mesh for the density of states): 52 s on 16 vCPUs (AMD EPYC).", "Together these used 70 vCPU-minutes."]}}